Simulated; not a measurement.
{"formula": "Ga2O3", "space_group": "R-3c", "property": "a dopant's or impurity's charge states, levels and formation energy", "of": {"defect": "Cl on O's site"}, "series": ["Guests on O's site in Ga2O3 (R-3c)", "Cl on O's site in different crystals"], "results": {"r²SCAN": {"method": {"name": "r²SCAN supercell at one k-point, searched from several starting structures in PBEsol, corrected for its size, and set against HSE06's band edges, with the energies of the states that are stable or nearly so from a larger supercell of 190 atoms", "program": "VASP 6.6.1 for the supercells and the alignment of the band edges, and our DFT code for the host's permittivities, gap in HSE06 and competing phases, with our own scripts for the search, the relaxations and the size correction", "known_error": "As it's run here, 16 levels of single donors were 0.12 eV from measured ones on average, or 39% of their mean depth. It gave no value for 4 more, which may be the harder ones. The tests of the method as it's run here weren't blind: the calculation, and our rules for which values count, were refined after results on those cases had been seen, though nothing was fitted to them. With earlier builds and no larger supercell, a blind test missed our pass mark on 20 donors, whose depths were 0.15 eV from measured ones on average (75% of the mean depth). Formation energies were checked only for 8 interstitial 3d metals in Si, and were 0.43 eV (16%) from measured ones on average, and mostly too low.", "formation_energies": "They are VASP's, all lowered by 0.20 eV, which is our DFT code's difference from it on single points at a charge of +1, each with its own elements. That is because VASP's PAW files here are lighter."}, "values": {"host_band_gap_in_HSE06_eV": 4.64, "stable_charges": [1, 0], "transition_levels": [{"charges": "+1/0", "rests_on": "a hydrogen-like model with r²SCAN's band mass", "above_valence_band_eV": 4.62, "below_conduction_band_eV": 0.02, "kind": "shallow donor"}], "formation_energy_with_fermi_level_at_valence_band_top_eV": {"+1": -0.76, "0": 3.86}, "formation_energy_with_fermi_level_in_mid_gap_eV": 1.56, "growth_for_these_energies": {"favours_the_defect": "most", "chemical_potentials_from_elements_at_0_K_eV": {"Cl": -1.77, "O": -3.34}, "in_equilibrium_with": ["solid GaO from our own calculations", "solid GaOCl from the Materials Project"]}}, "bader_charges": {"method": "Bader's partition of r²SCAN's density in our DFT code, on VASP's structures and spins, in units of e. They are usually much smaller than formal charges.", "by_the_cell's_charge": {"+1": {"guest": -0.63, "atom_that_it_replaces": -1.34, "nearest_neighbours": [{"element": "Ga", "count": 4, "mean_charge": 1.98, "in_the_perfect_crystal": 2.01}]}}}, "second_code": {"method": "Our DFT code repeated the stable states in r²SCAN as single points on VASP's structures and spins, with its own PAW files and its own energies of the elements. It then searched each for a lower electronic state, with the spin free and the atoms held. The structures, the band edges, any change in a larger supercell and any hydrogen-like estimate are taken from the first calculation, so those aren't checked.", "formation_energy_from_the_elements_in_mid_gap": {"VASP_eV": 3.33, "dft_eV": 3.13, "difference_as_percent": -6.1}, "search_by_charge": {"+1": "It found no state more than 0.05 eV lower."}}}, "HSE06": {"method": {"name": "HSE06 supercell at one k-point, with the atoms relaxed from where r²SCAN left them after a search in PBEsol, and corrected for its size, with r²SCAN's changes of energy in a larger supercell of 190 atoms", "program": "Our DFT code, after the semilocal runs in VASP 6.6.1, with our own scripts for the search, the relaxations and the size correction", "known_error": "As it's run here, 19 levels of single donors were 0.10 eV from measured ones on average, or 32% of their mean depth. It gave no value for 1 more, which may be the harder ones. The tests of the method as it's run here weren't blind: the calculation, and our rules for which values count, were refined after results on those cases had been seen, though nothing was fitted to them. With an earlier build of VASP, no larger supercell and the atoms held, a blind test missed our pass mark on 20 donors, whose depths were 0.13 eV from measured ones on average (59% of the mean depth)."}, "values": {"host_band_gap_eV": 4.64, "stable_charges": [1, 0], "transition_levels": [{"charges": "+1/0", "rests_on": "a hydrogen-like model with r²SCAN's band mass", "above_valence_band_eV": 4.62, "below_conduction_band_eV": 0.02, "kind": "shallow donor"}]}}, "DD-RSH-CAM": {"method": {"name": "DD-RSH-CAM supercell at one k-point, with the atoms relaxed from where r²SCAN left them after a search in PBEsol, and corrected for its size, with r²SCAN's changes of energy in a larger supercell of 190 atoms", "program": "Our DFT code, after the semilocal runs in VASP 6.6.1, with our own scripts for the search, the relaxations and the size correction", "known_error": "As it's run here, 20 levels of single donors were 0.15 eV from measured ones on average, or 50% of their mean depth, and mostly too deep. The tests of the method as it's run here weren't blind: the calculation, and our rules for which values count, were refined after results on those cases had been seen, though nothing was fitted to them. With an earlier build of VASP, no larger supercell and the atoms held, a blind test missed our pass mark on 17 donors, whose depths were 0.19 eV from measured ones on average (79% of the mean depth)."}, "values": {"host_band_gap_eV": 5.89, "stable_charges": [1, 0], "transition_levels": [{"charges": "+1/0", "rests_on": "a hydrogen-like model with r²SCAN's band mass", "above_valence_band_eV": 5.87, "below_conduction_band_eV": 0.02, "kind": "shallow donor"}]}}}, "agreement": "The functionals r²SCAN, HSE06 and DD-RSH-CAM agree that this defect can turn positive (a donor level), and that it is stable at a charge of +1 and 0. A level counts here however deep it is, and needn't dope the crystal. The one level that can be compared is (+1/0): r²SCAN, HSE06 and DD-RSH-CAM make it shallow by the same hydrogen-like model, and differ by under 1% of the gap. These results aren't independent: the hybrids start from r²SCAN's structures and spins, or from each other's, and try no other charge, and r²SCAN takes HSE06's band edges.", "formation_energy_from_the_elements_in_mid_gap": {"about": "The guest comes from its element at 0 K, and any atom that it replaces returns to its own, so no compound limits their chemical potentials. The Fermi level is in the middle of HSE06's gap, and each method has its own lowest charge there. The elements have r²SCAN's structures and magnetic orders in each method, but for weak moments and moves worth under 0.05 eV, and any change that r²SCAN found in a larger supercell is added in each. Unless it's noted otherwise, the r²SCAN and rev-vdW-DF2 values are VASP's, shifted by our DFT code's difference from it on single points in r²SCAN. The HSE06 value comes from the same code and supercells as its levels, with no dispersion forces. The rev-vdW-DF2 value comes from single points in VASP on r²SCAN's structures and spins, at each charge within 0.5 eV of the lowest in r²SCAN. HSE06's and rev-vdW-DF2's formation energies haven't been checked against measurements. The shift of VASP's values is 0.20 eV downwards.", "r²SCAN": {"program": "VASP, shifted towards our DFT code", "charge": 1, "energy_eV": 3.13}, "HSE06": {"program": "our DFT code", "charge": 1, "energy_eV": 3.08, "by_charge_with_fermi_level_at_valence_band_top_eV": {"+1": 0.76}}, "rev-vdW-DF2": {"program": "VASP, shifted towards our DFT code", "charge": 1, "energy_eV": 3.11}, "agreement": {"on_the_sign": "they agree", "spread_eV": 0.05, "spread_as_percent_of_the_mean_size": 2}}, "explaining_quantities": {"about": "These are for the first supercell, and the charges that came out stable, except those whose energy is only an estimate. Each functional relaxes from the last one's structure, and stops once it's predicted to gain under 8 meV more (16 in r²SCAN, after its first step), so distances may be a few hundredths of an Å off its own minimum, or still the last one's. One k-point can split bonds that should be equal, by as much as 6% for a soft centre in a narrow gap, and so a splitting of that size doesn't show a real distortion. A guest's move off its site may be false too. Orbitals are Kohn–Sham ones at the supercell's one k-point, which misses the band edges, and count from that functional's own valence-band top with no correction for the cell's charge, so they aren't transition levels. The nearest atoms needn't all be bonded.", "host_band_edges_on_r²SCAN's_structure_with_the_mean_potentials_aligned": {"r²SCAN": {"valence_band_top_eV": 0.0, "conduction_band_bottom_eV": 3.54}, "HSE06": {"valence_band_top_eV": -0.8, "conduction_band_bottom_eV": 3.83}}, "host_static_permittivity_in_r²SCAN_principal_values": [12.3, 12.3, 18.1], "r²SCAN": {"moments_and_shares": "within VASP's atomic spheres", "nearest_atoms_of_the_replaced_atom_Å": {"Ga": [1.93, 1.93, 2.07, 2.07]}, "by_charge": {"+1": {"nearest_atoms_Å": {"Ga": [2.2, 2.2, 2.36, 2.36], "O": [2.75, 2.75]}, "guest_off_its_site_Å": 0.16, "largest_move_of_a_host_atom_Å": 0.35, "the_cell's_moment_μB": 0, "highest_filled_orbital": {"eV": -0.13, "percent_on_the_guest": 1}, "lowest_empty_orbital": {"eV": 4.7, "percent_on_the_guest": 1}}}}, "HSE06": {"moments_and_shares": "Hirshfeld's and Voronoi's, in our DFT code", "nearest_atoms_of_the_replaced_atom_Å": {"Ga": [1.93, 1.93, 2.07, 2.07]}, "by_charge": {"+1": {"nearest_atoms_Å": {"Ga": [2.22, 2.22, 2.37, 2.37], "O": [2.74, 2.75]}, "guest_off_its_site_Å": 0.16, "largest_move_of_a_host_atom_Å": 0.37, "the_cell's_moment_μB": 0, "highest_filled_orbital": {"eV": -0.14, "percent_on_the_guest": 3}, "lowest_empty_orbital": {"eV": 5.82, "percent_on_the_guest": 1}}}}, "DD-RSH-CAM": {"moments_and_shares": "Hirshfeld's and Voronoi's, in our DFT code", "nearest_atoms_of_the_replaced_atom_Å": {"Ga": [1.93, 1.93, 2.07, 2.07]}, "by_charge": {"+1": {"nearest_atoms_Å": {"Ga": [2.22, 2.22, 2.37, 2.37], "O": [2.75, 2.76]}, "guest_off_its_site_Å": 0.16, "largest_move_of_a_host_atom_Å": 0.37, "the_cell's_moment_μB": 0, "highest_filled_orbital": {"eV": -0.14, "percent_on_the_guest": 3}, "lowest_empty_orbital": {"eV": 7.14, "percent_on_the_guest": 1}}}}}, "structure": {"host": {"relaxed_in": "r²SCAN", "relaxed_by": "our DFT code", "cell": {"a": 4.986, "c": 13.444}, "sites": [["Ga", "12c", 0, 0, 0.1446], ["O", "18e", 0.3036, 0, 0.25]], "starting_structure": "a measured one from the Crystallography Open Database"}, "defect_in_r²SCAN": {"supercell_vectors_Å": [[-4.986, -8.635, 0.0], [-9.971, 0.0, 0.0], [-4.986, -2.878, -8.962]], "the_16_nearest_atoms_from_the_guest_by_charge_Å": {"+1": [["Ga", 0.99, -1.69, 1.01], ["Ga", 1.0, 1.69, -1.01], ["Ga", -1.78, 0.05, -1.54], ["Ga", -1.78, -0.04, 1.55], ["O", -2.43, 1.28, -0.01], ["O", -2.43, -1.29, 0.01], ["O", -0.68, -1.46, 2.27], ["O", -0.68, 1.46, -2.27], ["O", 1.62, 0.19, -2.29], ["O", 1.62, -0.18, 2.29], ["O", -0.93, -1.53, -2.24], ["O", -0.92, 1.53, 2.24], ["O", 2.6, 1.34, -0.03], ["O", 2.6, -1.35, 0.04], ["O", 0.08, 3.04, -0.03], ["O", 0.08, -3.04, 0.03]]}}}, "notes": {"on all the methods": ["Charges from +1 to −1 were calculated, in a supercell of 80 atoms whose images lie 10.0 Å apart. There, at one mean-value k-point, away from Γ, VASP relaxed 17 defect structures with PBEsol, and then, with r²SCAN, the best at each charge that the defect held. A relaxation stops, often at its first step in the second functional, once it is predicted to gain under 4 meV more in the first or 8 meV in the second (16 after its first step), and that gain is counted. One that runs out of steps may have up to 50 meV left. The size correction (after Kumagai and Oba) uses a static permittivity of 12.3 to 18.1 by axis. Of the structures in PBEsol, 4 began from random distortions, at a charge of +1. Where PBEsol left other forms near the best there, the lowest few were relaxed in r²SCAN too. Last, one in PBEsol began from the best structure of a nearby charge. That stage found no clearly lower state that is counted.", "At a charge of −1 the extra electrons spread widely from each of the search's usual starting structures that settled in PBEsol, whose conduction band lies too low. So four distorted starting structures were relaxed again at a k-point where that band lies 0.93 eV higher. The lowest structure that kept those electrons localised was relaxed in r²SCAN at the usual k-point, and kept them there too.", "Only the nearest neighbours are listed, so longer bonds may be left out.", "Every value leaves out spin–orbit coupling, which in r²SCAN hardly changes the host's gap.", "The host was relaxed with its symmetry kept. On a coarser k-mesh that both codes took, VASP's gap with the supercell's PAW files differs from our DFT code's in HSE06 by −0.019 eV (−0.4%), and in DD-RSH-CAM by −0.041 eV (−0.7%). The conduction-band bottom is set by our DFT code's gap, so depths below it from VASP's cells would change by as much against VASP's own.", "DD-RSH-CAM's share of exact exchange comes from the electronic permittivity in r²SCAN, and wasn't made self-consistent. Fitted to the screening in the random-phase approximation on r²SCAN's bands, its inverse range is 1.53 Å⁻¹.", "The search can still miss a lower structure. In 91 settled defects of a random sample, twelve further random starting structures at each charge that they held lowered the least energy at some Fermi level by over 0.1 eV in 11, in r²SCAN's first supercell. The median of those falls was 0.4 eV (17% of the gap), and the largest 1.9 eV. Counting unstable charges too, 27 of 424 states fell by over 0.1 eV. This record's values include no such further random structures.", "To scale any error here, 0.1 eV is 2.2% of this crystal's gap in HSE06. The tests and other runs of ours that the methods' notes cite mostly used earlier builds of the programs."], "on r²SCAN": ["Aligned by the mean electrostatic potential, HSE06's valence-band top lies 0.80 eV below r²SCAN's, and its conduction-band bottom 0.29 eV above r²SCAN's, whose gap is 3.54 eV with the supercell's settings. Unless it is said below, a deep level stays put while those edges move, so its depth changes by that edge's shift.", "With r²SCAN, VASP also relaxed the states that are stable or nearly so in a larger supercell, of 190 atoms whose images lie 13.3 Å apart, and corrected them likewise. That changed their energies by −0.02 eV at +1. The results include those changes, while the structures are the first cell's. Any other charge takes the change of the nearest one that was repeated. Counting from the valence-band top, the first cell alone gave (+1/0) shallow, about 0.018 eV from the conduction-band bottom by a hydrogen-like model.", "The level (+1/0) is shallow: no deeper state of its electron was found by a search that began in PBEsol, and a hydrogen-like model with a calculated band mass of 0.26 free-electron masses binds it by roughly 0.018 eV.", "At a charge of +1, it has 4 Ga at 2.20 to 2.36 Å, where O had 4 Ga at 1.93 to 2.07 Å.", "With the Fermi level at the valence-band top, the formation energy is 10.64 eV at a charge of −1. By these runs that charge is never stable, and in a larger cell the defect may not keep it.", "Cl₂ and O₂ are taken as no richer than at 1000 K and 1 bar, and all else is at 0 K. With the Fermi level less than 0.76 eV above the valence-band top its energy is below zero, so it would form until it had pushed the Fermi level back.", "The supercell's shape and volume were held, and the strain around this Cl reaches its images, so the formation energies may be too high or too low.", "HSE06 often makes so wide a gap too narrow, by a few tenths of an eV or, in the widest, by over 2 eV, so levels may lie further from one edge or both than is given, and one just inside the true gap may be missed. The edges' error also passes into the formation energies of charged states, and of those with a shallow or localised carrier.", "The chemical potentials rest on energies at 0 K in r²SCAN, by our DFT code, of the elements, the host and any competing phases, each relaxed within its symmetry and searched for lower magnetic states in small cells. Those phases were picked from lists of known and predicted crystals by earlier calculations and learned potentials' estimates, so one may have been missed. Unmeasured cells that seem to be only the host with a little of the guest weren't counted.", "The potentials depend on a compound of which our lists have no measured structure. If it isn't really so stable, the defect would usually cost less.", "By these energies, which may misrank them, this crystal lies at least 17 meV per atom above another form of its formula. Competing phases that are at least four fifths that formula were raised by as much for that part of their atoms, or that difference would count many times over."], "on HSE06": ["Our DFT code then relaxed the perfect cell and three of the defect's structures in HSE06, on the same lattice. The perfect cell's atoms hardly moved. The valence-band top and the gap of 4.64 eV are HSE06's by our DFT code for the crystal's own cell, whose atoms were relaxed likewise, but on a k-mesh and with its symmetry kept. That hardly changed the gap.", "At each structure's end our DFT code searched for a lower electronic state, with the net spin free. The atoms were held in that search, so it can miss a state that is lower only once they have moved. For the states that count it found none more than 0.03 eV lower.", "With r²SCAN, VASP also relaxed the states that are stable or nearly so in a larger supercell, of 190 atoms whose images lie 13.3 Å apart, and corrected them likewise. That changed their energies by −0.02 eV at +1. HSE06 wasn't run in that cell, and its energies at those charges are given the same changes. Any other charge takes the change of the nearest one that was repeated.", "As the Fermi level rises through the gap, the defect's charge goes from +1 to 0. (+1/0) is shallow: no deeper state of its electron was found, and a hydrogen-like model with a calculated band mass of 0.26 free-electron masses binds it by roughly 0.018 eV. No negative state was found to be stable in the gap.", "Counting from the valence-band top, the study from r²SCAN's energies, in the same gap, has (+1/0) shallow, about 0.018 eV from the conduction-band bottom by a hydrogen-like model.", "At a charge of +1, it has 4 Ga at 2.22 to 2.37 Å, where O had 4 Ga at 1.93 to 2.07 Å.", "In HSE06 some of the charge is in a band at a charge of 0, so that state is left out.", "The defect's own relaxation in HSE06 gained 0.02 eV at +1 and 0.05 eV at −1.", "These further numbers aren't settled. A state at a charge of 0 isn't counted, since some of the charge is in a band. If it is counted, then by HSE06's own states, at +1, 0 and −1, (+1/0) lies 0.91 eV inside the conduction band. The energy of so spread an electron depends on the cell. At its one k-point, the perfect crystal's lowest empty level lies 1.18 eV above the conduction-band bottom, and the electron gains up to 0.17 eV by exchange with itself.", "A shallow level's depth isn't the hybrid's own, since the model takes the mass and permittivity that the study in r²SCAN used. HSE06 often makes so wide a gap too narrow, by a few tenths of an eV or, in the widest, by over 2 eV, so levels may lie further from one edge or both than is given, and one just inside the true gap may be missed."], "on DD-RSH-CAM": ["Our DFT code then relaxed the perfect cell and three of the defect's structures in DD-RSH-CAM, on the same lattice. The perfect cell's atoms moved by up to 0.01 Å, which gained 0.00 eV, and the defect's structures were given the same moves beforehand. The valence-band top and the gap of 5.89 eV are DD-RSH-CAM's by our DFT code for the crystal's own cell, whose atoms were relaxed likewise, but on a k-mesh and with its symmetry kept. That hardly changed the gap. DD-RSH-CAM's share of exact exchange falls from 100% at short range to 25% at long range, which is the inverse of the crystal's electronic permittivity, and is half way between at 0.3 Å.", "At each structure's end our DFT code searched for a lower electronic state, with the net spin free. The atoms were held in that search, so it can miss a state that is lower only once they have moved. For the states that count it found none more than 0.03 eV lower.", "With r²SCAN, VASP also relaxed the states that are stable or nearly so in a larger supercell, of 190 atoms whose images lie 13.3 Å apart, and corrected them likewise. That changed their energies by −0.02 eV at +1. DD-RSH-CAM wasn't run in that cell, and its energies at those charges are given the same changes. Any other charge takes the change of the nearest one that was repeated.", "As the Fermi level rises through the gap, the defect's charge goes from +1 to 0. (+1/0) is shallow: no deeper state of its electron was found, and a hydrogen-like model with a calculated band mass of 0.26 free-electron masses binds it by roughly 0.018 eV. No negative state was found to be stable in the gap.", "Counting from the valence-band top, the study from r²SCAN's energies, in HSE06's gap of 4.6 eV, has (+1/0) shallow, about 0.018 eV from the conduction-band bottom by a hydrogen-like model.", "At a charge of +1, it has 4 Ga at 2.22 to 2.37 Å, where O had 4 Ga at 1.93 to 2.07 Å.", "In DD-RSH-CAM some of the charge is in a band at a charge of 0, so that state is left out.", "The defect's own relaxation in DD-RSH-CAM gained 0.03 eV at +1 and 0.14 eV at −1.", "These further numbers aren't settled. A state at a charge of 0 isn't counted, since some of the charge is in a band. If it is counted, then by DD-RSH-CAM's own states, at +1, 0 and −1, (+1/0) lies 0.64 eV inside the conduction band. The energy of so spread an electron depends on the cell. At its one k-point, the perfect crystal's lowest empty level lies 1.25 eV above the conduction-band bottom, and the electron gains up to 0.48 eV by exchange with itself.", "A shallow level's depth isn't the hybrid's own, since the model takes the mass and permittivity that the study in r²SCAN used. In our tests on oxides of Zn, Cd or main-group metals, DD-RSH-CAM's gap was usually wider than the measured one, in nine of them by 0.7 eV on average. So this gap may be too wide, and levels may lie nearer one edge or both than is given."]}, "run_times": ["HSE06 single point, with a search for lower states, in our DFT code (80 atoms): 212 s on 8 vCPUs (AMD EPYC).", "HSE06 relaxation, with a search for lower states, in our DFT code (80 atoms): 111 s on 8 vCPUs (AMD EPYC).", "HSE06 band edges of the host in our DFT code (10 atoms): 11 s on 16 vCPUs (AMD EPYC).", "HSE06 relaxation of the host's own cell in our DFT code (10 atoms): 19 s on 8 vCPUs (AMD EPYC).", "HSE06 relaxation, with a search for lower states, in our DFT code, 3 runs (80 atoms): 16 to 21 s each on one H200.", "DD-RSH-CAM single point, with a search for lower states, in our DFT code (80 atoms): 341 s on 8 vCPUs (AMD EPYC).", "DD-RSH-CAM relaxation, with a search for lower states, in our DFT code (80 atoms): 235 s on 8 vCPUs (AMD EPYC).", "DD-RSH-CAM band edges of the host in our DFT code (10 atoms): 16 s on 16 vCPUs (AMD EPYC).", "DD-RSH-CAM relaxation of the host's own cell in our DFT code (10 atoms): 51 s on 8 vCPUs (AMD EPYC).", "DD-RSH-CAM band edges of the host in our DFT code (10 atoms): 34 s on 8 vCPUs (AMD EPYC).", "DD-RSH-CAM relaxation, with a search for lower states, in our DFT code, 3 runs (80 atoms): 27 to 30 s each on one H200.", "HSE06 single point of a reference in our DFT code, 2 runs (2 atoms): 6 to 10 s each on 8 vCPUs (AMD EPYC).", "r²SCAN single point, with a search for lower states, in our DFT code, 2 runs (80 atoms): 33 to 78 s each on 8 vCPUs (AMD EPYC, Intel Xeon).", "r²SCAN single point of a reference in our DFT code, 2 runs (2 atoms): 4 to 9 s each on 8 vCPUs (AMD EPYC)."]}